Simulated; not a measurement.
{"formula": "InAl2N3", "space_group": "Cc", "property": "shifts of the vibrations at Γ with pressure", "method": {"name": "harmonic modes at Γ, from force constants by perturbation theory in r²SCAN, in cells with 2% less and more volume, with the shape and atoms relaxed", "program": "The DFT code, with our own scripts for the modes and their slopes", "known_error": "In our tests on 14 insulators without moments, half of 62 measured slopes, all under 10 cm⁻¹ per GPa, were met within 0.4, and nine in ten within 1.1."}, "notes": ["A Grüneisen parameter is −d ln ν/d ln V, and a slope is that times the frequency over the bulk modulus, both at zero pressure and 0 K.", "In our tests, two codes' Grüneisen parameters differed by up to 0.15 for lines above 170 cm⁻¹, and mostly by up to 0.4 for those from 90 to 150, and none under 90 was compared. For a line near 90 cm⁻¹ that pressure softens fast, they were −5.9 and −4.4.", "Polar modes are taken at their transverse frequencies.", "The cell's angles change too, so the axes' changes needn't add up to the volume's.", "The remaining notes are on the crystal's structure and ground state.", "The gap in r²SCAN is typically 20 to 30% too narrow, by our tests."], "values": {"highest_mode_slope_cm-1_per_GPa": 5.5, "highest_mode_gruneisen_parameter": 1.38, "least_gruneisen_parameter_of_modes_from_50_cm-1": -0.2, "modes": [{"frequency_cm-1": 121, "symmetry": "A″", "allowed_in": "Raman and infrared", "gruneisen_parameter": -0.2, "slope_cm-1_per_GPa": -0.1, "kinetic_energy_and_motion": "In 86%"}, {"frequency_cm-1": 135, "symmetry": "A′", "allowed_in": "Raman and infrared", "gruneisen_parameter": 0.0, "slope_cm-1_per_GPa": 0.0, "kinetic_energy_and_motion": "In 82%"}, {"frequency_cm-1": 159, "symmetry": "A″", "allowed_in": "Raman and infrared", "gruneisen_parameter": 0.1, "slope_cm-1_per_GPa": 0.1, "kinetic_energy_and_motion": "In 86%"}, {"frequency_cm-1": 191, "symmetry": "A′", "allowed_in": "Raman and infrared", "gruneisen_parameter": 0.24, "slope_cm-1_per_GPa": 0.2, "kinetic_energy_and_motion": "Al 41%, In 40%, N 19%"}, {"frequency_cm-1": 239, "symmetry": "A′", "allowed_in": "Raman and infrared", "gruneisen_parameter": 0.52, "slope_cm-1_per_GPa": 0.7, "kinetic_energy_and_motion": "Al 47%, In 34%, N 20%"}, {"frequency_cm-1": 244, "symmetry": "A″", "allowed_in": "Raman and infrared", "gruneisen_parameter": 0.73, "slope_cm-1_per_GPa": 1.0, "kinetic_energy_and_motion": "In 41%, Al 40%, N 19%"}, {"frequency_cm-1": 291, "symmetry": "A″", "allowed_in": "Raman and infrared", "gruneisen_parameter": 0.25, "slope_cm-1_per_GPa": 0.4, "kinetic_energy_and_motion": "Al 69%, N 24%"}, {"frequency_cm-1": 311, "symmetry": "A′", "allowed_in": "Raman and infrared", "gruneisen_parameter": 0.48, "slope_cm-1_per_GPa": 0.8, "kinetic_energy_and_motion": "Al 64%, N 23%"}, {"frequency_cm-1": 354, "symmetry": "A′", "allowed_in": "Raman and infrared", "gruneisen_parameter": 0.48, "slope_cm-1_per_GPa": 0.9, "kinetic_energy_and_motion": "Al 71%, N 20%"}, {"frequency_cm-1": 355, "symmetry": "A″", "allowed_in": "Raman and infrared", "gruneisen_parameter": 0.48, "slope_cm-1_per_GPa": 0.9, "kinetic_energy_and_motion": "Al 75%, N 19%"}, {"frequency_cm-1": 428, "symmetry": "A′", "allowed_in": "Raman and infrared", "gruneisen_parameter": 0.86, "slope_cm-1_per_GPa": 2.0, "kinetic_energy_and_motion": "Al 76%, N 20%"}, {"frequency_cm-1": 442, "symmetry": "A″", "allowed_in": "Raman and infrared", "gruneisen_parameter": 0.85, "slope_cm-1_per_GPa": 2.0, "kinetic_energy_and_motion": "Al 78%, N 16%"}, {"frequency_cm-1": 452, "symmetry": "A′", "allowed_in": "Raman and infrared", "gruneisen_parameter": 0.95, "slope_cm-1_per_GPa": 2.3, "kinetic_energy_and_motion": "Al 84%"}, {"frequency_cm-1": 458, "symmetry": "A″", "allowed_in": "Raman and infrared", "gruneisen_parameter": 1.06, "slope_cm-1_per_GPa": 2.6, "kinetic_energy_and_motion": "Al 81%"}, {"frequency_cm-1": 504, "symmetry": "A″", "allowed_in": "Raman and infrared", "gruneisen_parameter": 1.06, "slope_cm-1_per_GPa": 2.9, "kinetic_energy_and_motion": "Al 78%, N 18%"}, {"frequency_cm-1": 534, "symmetry": "A′", "allowed_in": "Raman and infrared", "gruneisen_parameter": 1.12, "slope_cm-1_per_GPa": 3.2, "kinetic_energy_and_motion": "N 91%"}, {"frequency_cm-1": 553, "symmetry": "A″", "allowed_in": "Raman and infrared", "gruneisen_parameter": 1.3, "slope_cm-1_per_GPa": 3.9, "kinetic_energy_and_motion": "N 70%, Al 28%"}, {"frequency_cm-1": 570, "symmetry": "A″", "allowed_in": "Raman and infrared", "gruneisen_parameter": 1.28, "slope_cm-1_per_GPa": 4.0, "kinetic_energy_and_motion": "N 84%"}, {"frequency_cm-1": 574, "symmetry": "A′", "allowed_in": "Raman and infrared", "gruneisen_parameter": 1.29, "slope_cm-1_per_GPa": 4.0, "kinetic_energy_and_motion": "N 85%"}, {"frequency_cm-1": 575, "symmetry": "A″", "allowed_in": "Raman and infrared", "gruneisen_parameter": 1.33, "slope_cm-1_per_GPa": 4.1, "kinetic_energy_and_motion": "N 88%"}, {"frequency_cm-1": 590, "symmetry": "A′", "allowed_in": "Raman and infrared", "gruneisen_parameter": 1.32, "slope_cm-1_per_GPa": 4.2, "kinetic_energy_and_motion": "N 77%, Al 22%"}, {"frequency_cm-1": 606, "symmetry": "A′", "allowed_in": "Raman and infrared", "gruneisen_parameter": 1.7, "slope_cm-1_per_GPa": 5.6, "kinetic_energy_and_motion": "N 68%, Al 32%; stretches Al–N"}, {"frequency_cm-1": 622, "symmetry": "A″", "allowed_in": "Raman and infrared", "gruneisen_parameter": 1.61, "slope_cm-1_per_GPa": 5.4, "kinetic_energy_and_motion": "N 81%, Al 19%; stretches Al–N"}, {"frequency_cm-1": 628, "symmetry": "A″", "allowed_in": "Raman and infrared", "gruneisen_parameter": 1.44, "slope_cm-1_per_GPa": 4.9, "kinetic_energy_and_motion": "N 72%, Al 27%; stretches Al–N"}, {"frequency_cm-1": 634, "symmetry": "A′", "allowed_in": "Raman and infrared", "gruneisen_parameter": 1.5, "slope_cm-1_per_GPa": 5.2, "kinetic_energy_and_motion": "N 78%, Al 22%; stretches Al–N"}, {"frequency_cm-1": 647, "symmetry": "A′", "allowed_in": "Raman and infrared", "gruneisen_parameter": 1.59, "slope_cm-1_per_GPa": 5.6, "kinetic_energy_and_motion": "N 76%, Al 24%; stretches Al–N"}, {"frequency_cm-1": 668, "symmetry": "A′", "allowed_in": "Raman and infrared", "gruneisen_parameter": 1.49, "slope_cm-1_per_GPa": 5.4, "kinetic_energy_and_motion": "N 87%; stretches Al–N"}, {"frequency_cm-1": 671, "symmetry": "A″", "allowed_in": "Raman and infrared", "gruneisen_parameter": 1.5, "slope_cm-1_per_GPa": 5.5, "kinetic_energy_and_motion": "N 88%; stretches Al–N"}, {"frequency_cm-1": 682, "symmetry": "A″", "allowed_in": "Raman and infrared", "gruneisen_parameter": 1.31, "slope_cm-1_per_GPa": 4.9, "kinetic_energy_and_motion": "N 95%; stretches Al–N"}, {"frequency_cm-1": 687, "symmetry": "A′", "allowed_in": "Raman and infrared", "gruneisen_parameter": 1.43, "slope_cm-1_per_GPa": 5.3, "kinetic_energy_and_motion": "N 88%; stretches Al–N"}, {"frequency_cm-1": 692, "symmetry": "A″", "allowed_in": "Raman and infrared", "gruneisen_parameter": 1.35, "slope_cm-1_per_GPa": 5.1, "kinetic_energy_and_motion": "N 93%; stretches Al–N"}, {"frequency_cm-1": 734, "symmetry": "A″", "allowed_in": "Raman and infrared", "gruneisen_parameter": 1.4, "slope_cm-1_per_GPa": 5.6, "kinetic_energy_and_motion": "N 83%, Al 16%; stretches Al–N"}, {"frequency_cm-1": 737, "symmetry": "A′", "allowed_in": "Raman and infrared", "gruneisen_parameter": 1.38, "slope_cm-1_per_GPa": 5.5, "kinetic_energy_and_motion": "N 85%, Al 15%; stretches Al–N"}], "bulk_modulus_GPa": 184, "percent_change_of_axes_for_1_percent_of_volume": {"a": 0.33, "b": 0.32, "c": 0.35}}, "structure": {"cell": {"a": 5.59, "b": 9.73, "c": 5.554, "beta": 108.9}, "sites": [["In", "4a", 0, 0.0875, 0], ["Al", "4a", 0.0003, 0.4175, 0.9971], ["Al", "4a", 0.4979, 0.2444, 0.9965], ["N", "4a", 0.3524, 0.3987, 0.0962], ["N", "4a", 0.3589, 0.2309, 0.6312], ["N", "4a", 0.407, 0.0811, 0.1343]], "relaxed_in": "r²SCAN", "starting_structure": "a calculated one from the Alexandria database"}, "ground_state": {"method": "r²SCAN", "program": "dft", "energy_above_hull_meV_per_atom": 50, "magnetic_order": "none"}, "notes_on_the_results": {"notes": ["A separate calculation of its harmonic spectrum, by frozen waves, found no imaginary mode at its own wavevectors.", "The remaining notes are on the crystal's structure and ground state.", "Another structure of this formula, one from the Materials Project in space group Cmc2_1, lies 42 meV per atom below the crystal."]}, "run_times": {"this_property": ["r²SCAN relaxation in a fixed cell, 7 runs (12 atoms, 288 k-points): from 8 s (1 step) to 22 s (4 steps) on 16 vCPUs (AMD EPYC), summing to 1.8 min.", "r²SCAN DFPT Γ-point phonons with their ground state, 3 runs (12 atoms, 5×5×5 k-mesh): 14 s to 1.7 min each on 16 vCPUs, summing to 2.5 min.", "Together these used 68 vCPU-minutes."]}}